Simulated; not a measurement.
{"formula": "RbGeBr3", "space_group": "Pna2_1", "property": "band gap", "method": {"name": "HSE06, without phonons or spin–orbit coupling, but for the values that name the coupling", "program": "dft", "known_error": "In our tests on 31 oxides and halides of Zn, Cd, Ga, In, Ge, Sn or Sb, HSE06's gap was nearly always narrower than the measured one, by 0.55 eV on average."}, "notes": ["If this is a halide perovskite, its gap with the coupling is far too narrow: in our tests by 0.5 eV with germanium, and in static cubic cells by 1.1 to 2.1 with tin and 1.5 with lead."], "values": {"band_gap_eV": 2.52, "gap_type": "direct", "valence_top_at": "Γ", "conduction_bottom_at": "Γ", "least_direct_gap_eV": 2.52, "band_gap_with_spin_orbit_eV": 2.46}, "measured": ["Measured on RbGeBr3 (perovskite): band gap 2.74 eV."], "structure": {"cell": {"a": 8.187, "b": 7.407, "c": 11.17}, "sites": [["Rb", "4a", 0.0911, 0.0395, 0], ["Ge", "4a", 0.0338, 0.5184, 0.2303], ["Br", "4a", 0.0065, 0.5799, 0.0082], ["Br", "4a", 0.1816, 0.8089, 0.2832], ["Br", "4a", 0.2051, 0.8307, 0.7104]], "relaxed_in": "r²SCAN+rVV10", "starting_structure": "a measured one from the Crystallography Open Database"}, "ground_state": {"method": "r²SCAN+rVV10", "program": "dft", "energy_above_hull_meV_per_atom": 0, "band_gap_eV": 2.12, "magnetic_order": "none"}, "notes_on_the_results": {"notes": ["The gap with spin–orbit coupling is HSE06's, less the 0.06 eV that the coupling takes from the gap in r²SCAN on this structure."]}, "run_times": {"this_property": ["HSE06 single point with band energies (20 atoms, 18 k-points, bands at 4 k-points): 41 s on 32 vCPUs (AMD EPYC).", "r²SCAN single point (20 atoms, 18 k-points): 22 s on 4 vCPUs (AMD EPYC).", "r²SCAN single point (20 atoms, 72 k-points): 15 s on 16 vCPUs (AMD EPYC).", "r²SCAN single point with band energies, 2 runs (20 atoms, 18 k-points): 13 s (bands at 19 k-points) and 25 s (bands at 60 k-points) on 16 vCPUs (AMD EPYC).", "r²SCAN single point with band energies, 2 runs (20 atoms, 18 k-points, bands at 8 k-points): 28 to 30 s each on 4 vCPUs (AMD EPYC).", "r²SCAN+SOC single point with band energies (20 atoms, 18 k-points, with a search for the band edges over many further k-points): 2.4 min on 16 vCPUs (AMD EPYC).", "Together these used 80 vCPU-minutes.", "Of these, the runs added for a study of the band edges with spin–orbit coupling (methods run: r²SCAN, r²SCAN+SOC) used 58 vCPU-minutes.", "A calculation may also rest on runs that weren't added for it."]}}